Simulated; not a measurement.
{"formula": "Sr2GeAsN", "space_group": "P2_1/m", "property": "lattice thermal conductivity", "of": {"temperature_K": 300}, "method": {"name": "the phonons' Boltzmann equation with three-phonon, four-phonon and isotope scattering, and wave-like tunnelling between branches, on forces from r²SCAN", "program": "The DFT code, phono3py 4.13 and FourPhonon 1.3, with our own scripts for the force constants", "known_error": "In our test of r²SCAN near 300 K on 44 crystals that are bonded in three dimensions, it lay typically 13% above single crystals' measured values and 50% above polycrystals', and one in ten was off by a factor of 2."}, "notes": ["The crystal is taken as perfectly ordered, and any mixing of its elements on one kind of site, as in a solid solution, would usually lower the conductivity, and greatly if their masses differ widely.", "The conductivity is a mean over directions, for the perfect lattice as it is at 0 K, whether or not that survives to this temperature.", "The force constants were fitted to the forces in 142 randomly displaced supercells, with Born charges found by perturbation theory with r²SCAN.", "The strongest bonds set the cubic forces' share, which says little of a loosely held atom.", "The carriers' medians are weighted by the heat that each mode carries, and that of the free path needn't be the product of the other two. These medians follow whichever modes still carry the heat, so more scattering can raise them.", "Branches are counted from the lowest at each wavevector.", "The phonons' mesh has 945 wavevectors, and a listed mode's share of the heat is that of all its equivalent wavevectors together. The modes nearest Γ also stand for the longer waves that the mesh misses, so their shares, and those of the lowest frequencies, depend on the mesh.", "Tunnelling between branches is in the conductivity, and is left out of the shares of the heat and of the medians.", "An element's sites are numbered in the order in which the structure lists them.", "Wavevectors q are in the reciprocal axes of the conventional cell."], "caution": "The crystal's structure or ground state is in some doubt; see the notes after the results.", "structure": {"cell": {"a": 6.711, "b": 3.979, "c": 9.311, "beta": 108.37}, "sites": [["Sr", "2e", 0.2015, 0.25, 0.4498], ["Sr", "2e", 0.2108, 0.25, 0.8748], ["Ge", "2e", 0.5451, 0.25, 0.3109], ["As", "2e", 0.6827, 0.25, 0.8343], ["N", "2e", 0.8231, 0.25, 0.3152]], "relaxed_in": "r²SCAN", "starting_structure": "a calculated one from the Alexandria database"}, "values": {"conductivity_W_per_m_K": 2.6, "conductivity_by_axis_W_per_m_K": {"a": 2.3, "b": 3.1, "c": 2.2}, "principal_conductivities_W_per_m_K": [2.0, 2.7, 3.1], "isotopically_pure_conductivity_W_per_m_K": 2.6, "conductivity_in_100_nm_grains_W_per_m_K": 2.0, "conductivity_by_axis_within_one_100_nm_grain_W_per_m_K": {"a": 1.7, "b": 2.6, "c": 1.6}, "frequency_below_which_heat_is_carried_in_100_nm_grains_cm-1": {"50%": 62, "90%": 144}, "percent_of_heat_by_the_lowest_three_branches_in_100_nm_grains": 52, "lattice_thermal_diffusivity_mm2_per_s": 1.6, "isochoric_heat_capacity_MJ_per_m3_K": 1.6, "heat_carriers": {"median_free_path_nm": 15, "median_speed_km_per_s": 2.1, "median_lifetime_ps": 7.1, "percent_of_heat_capacity_that_carries_half_the_heat": 1.9}, "frequency_below_which_heat_is_carried_cm-1": {"50%": 49, "90%": 132}, "percent_of_heat_by_frequency_cm-1": {"0 to 20": 13, "20 to 40": 26, "40 to 60": 20, "60 to 80": 11, "80 to 100": 11, "100 to 120": 7, "120 to 140": 5, "140 to 160": 3, "160 to 180": 1, "over 180": 5}, "percent_of_heat_by_branch": {"1": 20, "2": 24, "3": 18, "4": 5, "5": 5, "6": 3, "7 to 30": 25}, "modes_that_carry_the_most_heat": [{"branch": 2, "at": "q = (0, 1/15, 1/7)", "equivalent_wavevectors": 4, "frequency_cm-1": 19, "speed_km_per_s": 2.4, "lifetime_ps": 89, "percent_of_heat": 2.4}, {"branch": 1, "at": "q = (0, 0, 1/7)", "equivalent_wavevectors": 2, "frequency_cm-1": 13, "speed_km_per_s": 2.7, "lifetime_ps": 120, "percent_of_heat": 2.2}, {"branch": 2, "at": "q = (1/9, 0, 0)", "equivalent_wavevectors": 2, "frequency_cm-1": 16, "speed_km_per_s": 2.9, "lifetime_ps": 90, "percent_of_heat": 2.1}, {"branch": 3, "at": "q = (0, 1/15, 0)", "equivalent_wavevectors": 2, "frequency_cm-1": 25, "speed_km_per_s": 4.3, "lifetime_ps": 32, "percent_of_heat": 1.7}, {"branch": 3, "at": "q = (0, 0, 1/7)", "equivalent_wavevectors": 2, "frequency_cm-1": 23, "speed_km_per_s": 4.2, "lifetime_ps": 33, "percent_of_heat": 1.6}, {"branch": 3, "at": "q = (1/9, 0, −1/7)", "equivalent_wavevectors": 2, "frequency_cm-1": 31, "speed_km_per_s": 4.7, "lifetime_ps": 25, "percent_of_heat": 1.6}, {"branch": 1, "at": "q = (0, 1/15, 1/7)", "equivalent_wavevectors": 4, "frequency_cm-1": 17, "speed_km_per_s": 2.5, "lifetime_ps": 43, "percent_of_heat": 1.3}, {"branch": 3, "at": "q = (1/9, 1/15, −1/7)", "equivalent_wavevectors": 4, "frequency_cm-1": 35, "speed_km_per_s": 3.9, "lifetime_ps": 16, "percent_of_heat": 1.1}], "heat_capacity_weighted_anharmonic_linewidth_percent_of_frequency": 2.0, "cubic_forces_at_classical_thermal_displacements_percent_of_harmonic": 18, "four_phonon_percent_of_heat_carrying_phonons_scattering": 11, "tunnelling_percent_of_conductivity": 6}, "ground_state": {"method": "r²SCAN", "program": "dft", "energy_above_hull_meV_per_atom": 103, "magnetic_order": "none"}, "notes_on_the_results": {"notes": ["The direction of the lowest principal value lies 35° from c.", "The conductivity would be 14% higher without four-phonon scattering, and 1% lower in the relaxation-time approximation.", "Our own correction for the longest sound waves, which phono3py's mesh samples poorly, gives 9% of the conductivity.", "The grains' walls are taken to scatter every phonon. The conductivity in grains includes 0.17 W/(m K) of tunnelling, which was calculated again with the walls' scattering added to the modes' widths. The values by axis within one grain include tunnelling.", "Tunnelling isn't calculated again for the mean values without four-phonon scattering and with one isotope of each element, but is held at 0.16 W/(m K).", "By the fitted force constants, the lowest optical mode at Γ is 62 cm⁻¹, with 51% of its kinetic energy on Sr (38% on Sr1 and 13% on Sr2), 30% on Ge and 12% on As; and the lowest mode of the waves that double the cell, at q = (1/2, 0, 1/2), is 34 cm⁻¹, moving the atoms mostly along b, with 60% of its kinetic energy on Sr (38% on Sr1 and 22% on Sr2), 23% on Ge and 13% on As. Under 40 cm⁻¹ the fit can be off by tens of cm⁻¹, and can hide a weak instability. A mode can be low because its atoms are heavy, so these shares needn't show which atom is held most loosely.", "A separate calculation of its harmonic spectrum, by frozen waves, found no imaginary mode at its own wavevectors.", "The remaining notes are on the crystal's structure and ground state.", "In r²SCAN, a gap as narrow as this crystal's is often half the real one, or less."]}, "run_times": {"this_property": ["Drawing of randomly displaced supercells: 2 s on 4 vCPUs (AMD EPYC).", "r²SCAN single point, 146 runs: from 9 s (30 atoms, 24 k-points) to 91 s (50 atoms, 28 k-points) on 16 vCPUs, summing to 84 min.", "r²SCAN DFPT permittivity and Born charges with their ground state (10 atoms, 96 k-points, further k-points of its own for the field's response): 45 s on 16 vCPUs (AMD EPYC).", "phono3py and FourPhonon, phonon Boltzmann transport with three-phonon scattering and randomly sampled four-phonon processes, after a fit of force constants to given forces (10 atoms, 945 three-phonon q-points): 4.8 min on 16 vCPUs (Intel Xeon).", "Together these used 24 vCPU-hours."]}}